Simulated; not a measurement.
{"material": "amorphous SiO₂/largely crystalline HfO₂ with an oxide layer of 75% La and 25% Tl", "family": "dipole layers between amorphous silica and largely crystalline hafnia", "design": {"dopant": "Tl", "codopant": "La", "share": 75}, "added_cations_1e14_per_cm2": {"La": 5.44, "Tl": 1.81}, "method": "Learned potentials made this structure. NEP89 quenched the two films, and PET-MAD relaxed them, and then, with every mass set to 25 u, melted the middle of the stack at 5000 K, held it at 3200 K for 4.5 ps, cooled it to 1400 K in 9 ps and then to 100 K, and relaxed it. r²SCAN at 500 eV (PAW, Γ point, dipole correction) then relaxed it for up to 12 steps, towards 0.12 eV/Å. Atoms tagged 0 stayed where the potentials put them, and those tagged 2 moved as one body. The undoped stacks' and crystalline oxides' values were calculated beforehand in the DFT code, with the same PAW files. A threshold shift is the vacuum step of a blank, which is the same stack with a layer of HfO₂, less this stack's.", "check_against_measurements": "This method missed its check: for six elements, differences between mean shifts were 0.32 V off, where 0.25 was allowed and predicting no change gives 0.44. That supports a large change's direction, and not its size. The other quantities are unchecked. No measured shift was compared for Tl.", "limits": "There is no silicon channel, gate metal or fixed charge, and the layer was put at the interface by hand. The potentials have no explicit long-range electrostatics. PET-MAD's energies favour large dipoles more than r²SCAN's do, so it probably exaggerates differences between layers. The slab's free faces can set its gap. The melt's height is fixed by an assumed volume for each oxide, which the added thickness mostly repeats.", "note": "This is one small glass. Its step scatters from glass to glass by 0.6 to 1.2 V, depending on the layer, so only the mean of many is a prediction. A state's shares are as the DFT code divides it among the atoms, and another division would give other shares.", "zero_of_the_shifts": "The blank only adds HfO₂ to HfO₂, which should shift nothing, yet its vacuum step lies 0.26 ± 0.05 V from that of the stack with no layer, for an unknown cause. So the zero of these shifts is unsure by about that much, and those from the blank were mostly more negative than the measured ones.", "threshold_shift_of_all_cells_V": {"mean": -0.825, "standard_error": 0.069, "cells": 127, "mean_from_the_stack_with_no_layer": -0.556}, "r2SCAN": {"vacuum_step_hafnia_less_silica_eV": -1.316, "slab_gap_eV": 3.853, "highest_filled_state_shares": {"O": 0.66, "Si": 0.01, "Hf": 0.03, "La": 0.02, "Tl": 0.28}, "lowest_empty_state_shares": {"O": 0.41, "Si": 0.0, "Hf": 0.51, "La": 0.02, "Tl": 0.07}, "threshold_shift_V": 0.318, "largest_force_left_eV_per_angstrom": 0.64, "dopants": {"La": {"effective_coordination_number": 5.11, "oxygen_bond_angstrom": 2.402, "share_of_its_oxygens_on_Si": 0.43, "share_of_its_oxygens_on_Hf": 0.65}, "Tl": {"effective_coordination_number": 4.38, "oxygen_bond_angstrom": 2.66, "share_of_its_oxygens_on_Si": 0.22, "share_of_its_oxygens_on_Hf": 0.78}}, "Si_O_Si_bridges": 43, "oxygens_on_one_Si": 10, "O_O_bonds": 0}, "structure_from_the_learned_potentials": {"cell_angstrom": [10.5, 10.5, 30.0], "elements": "O O Si Si Si Si O Si O O O Si O O O O O O O O Si Si Si Si O O O O O O O Si O O O O O O Si O Si O O O Si Si Si Si O O Si Si Si O O O Si O O O O O O Si Si Si O O O O O O Hf O O O Hf O Hf O O Hf Hf O Hf O O O O Hf O Hf Hf O O O O O O O O O O O O O O O O Hf O O Hf Hf O Hf O O O O Hf Hf Hf O Hf Hf Hf Hf O O O O O O Hf O O O O Hf Hf O O Hf La O O O O Tl O La O La La La O Tl La O O O", "tags": "010000111110011101010010010000100010011011011011111011111011000100110000112111222221222122211122112221212111111212222112121212211211222112112121111111111111111111", "positions_angstrom": [[1.488, 1.186, 7.2], [3.531, 2.58, 12.858], [5.208, 3.607, 6.544], [2.001, 6.512, 8.765], [0.108, 1.765, 7.895], [2.524, 10.424, 6.974], [9.22, 2.897, 11.433], [8.021, 10.49, 11.833], [4.891, 4.718, 13.004], [5.253, 9.533, 10.091], [8.421, 5.404, 11.478], [10.142, 4.735, 8.194], [2.964, 9.984, 8.493], [7.608, 9.004, 11.196], [3.566, 1.214, 10.423], [3.833, 3.742, 15.165], [0.076, 7.246, 5.401], [7.367, 0.243, 13.257], [6.92, 10.474, 6.413], [2.248, 10.212, 15.604], [5.449, 0.636, 6.747], [6.545, 5.991, 6.686], [5.07, 5.962, 12.021], [3.738, 6.014, 6.409], [5.057, 3.62, 8.161], [6.772, 3.807, 10.142], [7.717, 6.801, 5.93], [5.443, 2.107, 6.067], [2.614, 6.814, 5.576], [1.752, 9.341, 6.042], [2.348, 7.174, 10.153], [5.653, 4.68, 9.224], [9.348, 0.839, 7.385], [1.266, 7.563, 7.769], [3.382, 10.468, 12.711], [9.539, 5.99, 7.374], [3.376, 6.123, 7.994], [1.175, 7.87, 12.283], [8.308, 4.064, 10.614], [9.103, 8.836, 6.515], [2.947, 1.322, 11.977], [0.152, 1.663, 9.513], [10.342, 3.314, 7.414], [1.328, 1.763, 11.836], [8.002, 6.088, 12.89], [9.23, 7.217, 6.33], [4.668, 3.327, 13.824], [0.651, 9.845, 15.558], [4.905, 5.475, 10.449], [9.09, 4.324, 9.278], [10.364, 1.682, 11.101], [4.172, 0.146, 9.372], [2.28, 6.824, 11.729], [7.977, 4.943, 14.0], [9.123, 7.245, 13.211], [1.92, 5.329, 12.092], [0.166, 7.718, 13.562], [7.96, 9.428, 8.61], [9.61, 0.404, 11.76], [7.304, 0.756, 10.517], [6.523, 4.466, 6.118], [3.907, 4.44, 5.981], [3.986, 0.092, 6.227], [6.917, 9.77, 9.885], [1.427, 7.761, 6.152], [8.323, 10.082, 7.183], [6.457, 6.719, 12.539], [3.883, 7.109, 12.261], [5.176, 6.732, 6.219], [1.083, 5.178, 8.805], [6.45, 5.825, 8.336], [5.37, 0.556, 8.366], [7.126, 1.302, 20.434], [3.812, 4.011, 19.395], [7.418, 4.198, 22.777], [1.51, 2.782, 20.384], [10.474, 2.442, 16.887], [9.357, 5.193, 20.939], [7.418, 7.979, 24.156], [0.423, 6.732, 22.575], [3.918, 4.204, 22.787], [5.669, 5.314, 23.06], [3.916, 7.982, 24.162], [2.702, 8.065, 20.458], [5.668, 0.07, 23.069], [0.418, 4.203, 22.786], [9.168, 1.433, 24.549], [7.857, 8.248, 16.918], [2.167, 1.438, 24.556], [3.918, 2.734, 24.18], [5.668, 1.435, 24.546], [0.814, 7.602, 20.632], [6.065, 4.224, 19.29], [10.454, 3.192, 15.016], [2.168, 9.13, 24.593], [2.168, 3.882, 24.599], [8.319, 2.263, 16.418], [0.006, 1.161, 18.532], [9.164, 3.878, 24.598], [0.421, 9.457, 22.776], [3.91, 1.485, 22.593], [5.553, 5.449, 20.901], [2.167, 6.688, 24.54], [3.941, 1.101, 19.031], [7.417, 1.48, 22.591], [5.6, 2.682, 20.754], [10.328, 3.915, 18.193], [7.078, 0.304, 18.602], [5.459, 3.445, 17.447], [6.651, 1.799, 17.297], [10.199, 0.547, 15.99], [3.906, 6.733, 22.576], [0.477, 0.911, 20.393], [0.42, 7.98, 24.161], [5.67, 9.126, 24.588], [2.168, 0.076, 23.074], [7.418, 9.453, 22.77], [6.896, 5.806, 18.471], [0.238, 9.339, 19.943], [3.916, 9.457, 22.777], [3.997, 9.608, 19.99], [0.418, 2.733, 24.181], [3.586, 2.309, 20.573], [9.169, 6.683, 24.528], [0.412, 4.585, 19.933], [9.168, 5.314, 23.06], [2.168, 5.32, 23.065], [3.892, 6.313, 20.172], [5.607, 0.012, 20.956], [5.671, 3.88, 24.599], [3.909, 6.123, 18.095], [2.398, 0.293, 20.94], [5.666, 6.686, 24.527], [0.42, 1.485, 22.594], [7.418, 2.731, 24.177], [5.141, 7.962, 19.792], [7.471, 2.786, 19.055], [9.167, 9.123, 24.586], [2.066, 5.554, 20.938], [3.395, 0.57, 17.043], [9.17, 0.07, 23.07], [2.265, 2.355, 17.099], [7.416, 6.726, 22.573], [3.444, 4.066, 17.225], [8.266, 2.58, 14.067], [4.514, 8.069, 15.357], [2.037, 5.153, 16.437], [0.116, 9.226, 14.165], [3.56, 9.294, 18.011], [9.012, 5.922, 16.596], [6.001, 2.548, 14.146], [2.416, 7.418, 16.527], [5.196, 0.711, 16.343], [5.061, 9.232, 13.567], [9.226, 9.601, 18.018], [1.637, 4.431, 14.161], [9.031, 0.606, 20.919], [7.826, 7.273, 20.254], [5.814, 7.757, 17.422], [0.5, 8.709, 16.731], [0.907, 6.711, 14.588], [0.527, 6.495, 19.084]]}, "structure_after_r2SCAN": {"cell_angstrom": [10.5, 10.5, 30.0], "elements": "O O Si Si Si Si O Si O O O Si O O O O O O O O Si Si Si Si O O O O O O O Si O O O O O O Si O Si O O O Si Si Si Si O O Si Si Si O O O Si O O O O O O Si Si Si O O O O O O Hf O O O Hf O Hf O O Hf Hf O Hf O O O O Hf O Hf Hf O O O O O O O O O O O O O O O O Hf O O Hf Hf O Hf O O O O Hf Hf Hf O Hf Hf Hf Hf O O O O O O Hf O O O O Hf Hf O O Hf La O O O O Tl O La O La La La O Tl La O O O", "tags": "010000111110011101010010010000100010011011011011111011111011000100110000112111222221222122211122112221212111111212222112121212211211222112112121111111111111111111", "positions_angstrom": [[1.488, 1.186, 7.2], [3.353, 2.509, 12.894], [5.208, 3.607, 6.544], [2.001, 6.512, 8.765], [0.108, 1.765, 7.895], [2.524, 10.424, 6.974], [9.182, 2.781, 11.39], [7.911, 10.539, 11.761], [4.808, 4.59, 13.026], [5.214, 9.47, 10.004], [8.201, 5.076, 11.768], [10.142, 4.735, 8.194], [2.964, 9.984, 8.493], [7.514, 9.034, 11.199], [3.564, 1.146, 10.49], [3.098, 3.999, 15.013], [0.076, 7.246, 5.401], [7.242, 0.504, 13.13], [6.92, 10.474, 6.413], [1.379, 10.101, 15.536], [5.449, 0.636, 6.747], [6.545, 5.991, 6.686], [4.845, 5.863, 12.03], [3.738, 6.014, 6.409], [5.057, 3.62, 8.161], [6.784, 3.745, 10.042], [7.717, 6.801, 5.93], [5.443, 2.107, 6.067], [2.614, 6.814, 5.576], [1.752, 9.341, 6.042], [2.365, 7.159, 10.143], [5.653, 4.68, 9.224], [9.348, 0.839, 7.385], [1.266, 7.563, 7.769], [3.299, 10.398, 12.815], [9.539, 5.99, 7.374], [3.376, 6.123, 7.994], [0.884, 7.805, 12.036], [8.283, 3.963, 10.614], [9.103, 8.836, 6.515], [2.872, 1.205, 12.018], [0.166, 1.656, 9.497], [10.342, 3.314, 7.414], [1.252, 1.625, 11.841], [7.669, 6.082, 12.938], [9.23, 7.217, 6.33], [4.178, 3.422, 13.959], [-0.189, 9.803, 15.254], [4.827, 5.36, 10.459], [9.17, 4.474, 9.411], [10.319, 1.574, 11.066], [4.172, 0.146, 9.372], [2.075, 6.75, 11.672], [7.571, 5.163, 14.245], [8.774, 7.26, 12.971], [1.612, 5.26, 11.945], [-0.196, 7.736, 13.241], [7.96, 9.428, 8.61], [9.529, 0.282, 11.594], [7.208, 0.763, 10.421], [6.523, 4.466, 6.118], [3.907, 4.44, 5.981], [3.986, 0.092, 6.227], [6.857, 9.744, 9.848], [1.427, 7.761, 6.152], [8.323, 10.082, 7.183], [6.195, 6.682, 12.47], [3.609, 6.899, 12.328], [5.176, 6.732, 6.219], [1.083, 5.178, 8.805], [6.45, 5.825, 8.336], [5.37, 0.556, 8.366], [6.001, 1.208, 20.087], [2.676, 3.968, 19.183], [6.242, 4.086, 22.483], [0.358, 2.653, 20.109], [9.679, 2.379, 16.642], [8.168, 5.091, 20.647], [6.243, 7.867, 23.862], [-0.753, 6.62, 22.281], [2.742, 4.092, 22.493], [4.493, 5.202, 22.766], [2.741, 7.87, 23.868], [1.509, 7.942, 20.124], [4.493, -0.042, 22.775], [-0.758, 4.091, 22.492], [7.992, 1.321, 24.255], [6.374, 8.828, 16.027], [0.991, 1.326, 24.262], [2.742, 2.622, 23.886], [4.493, 1.323, 24.252], [-0.392, 7.551, 20.319], [5.044, 4.149, 19.085], [9.728, 3.082, 14.75], [0.993, 9.018, 24.299], [0.992, 3.77, 24.305], [7.562, 2.162, 16.247], [-0.996, 1.035, 18.187], [7.989, 3.766, 24.304], [-0.755, 9.345, 22.482], [2.735, 1.373, 22.299], [4.429, 5.335, 20.66], [0.991, 6.576, 24.246], [2.784, 1.017, 18.859], [6.241, 1.368, 22.297], [4.484, 2.584, 20.451], [9.316, 3.844, 17.908], [6.001, 0.321, 18.224], [4.398, 3.347, 17.306], [5.719, 1.895, 16.857], [9.36, 0.524, 15.601], [2.73, 6.621, 22.282], [-0.686, 0.754, 20.073], [-0.756, 7.868, 23.867], [4.494, 9.014, 24.294], [0.992, -0.036, 22.78], [6.242, 9.341, 22.476], [5.883, 5.744, 18.243], [-0.989, 9.222, 19.528], [2.741, 9.345, 22.482], [2.852, 9.507, 19.817], [-0.758, 2.621, 23.887], [2.44, 2.277, 20.326], [7.994, 6.571, 24.234], [-0.73, 4.476, 19.7], [7.992, 5.202, 22.766], [0.992, 5.208, 22.771], [2.752, 6.212, 19.967], [4.493, -0.087, 20.669], [4.496, 3.768, 24.305], [2.905, 6.071, 17.887], [1.188, 0.119, 20.676], [4.491, 6.574, 24.233], [-0.756, 1.373, 22.3], [6.242, 2.619, 23.883], [4.022, 7.853, 19.728], [6.461, 2.755, 18.808], [7.991, 9.011, 24.292], [0.915, 5.414, 20.673], [2.523, 0.513, 16.861], [7.994, -0.042, 22.775], [1.389, 2.298, 16.822], [6.241, 6.614, 22.278], [2.451, 4.091, 17.054], [7.636, 2.724, 13.9], [3.63, 7.933, 15.437], [0.994, 5.059, 16.247], [-0.342, 9.26, 13.753], [2.655, 9.215, 17.828], [8.214, 5.972, 16.606], [5.387, 2.708, 14.733], [1.44, 7.383, 16.389], [4.272, 0.618, 16.036], [4.855, 9.29, 14.147], [8.072, 9.707, 17.369], [0.906, 4.398, 13.931], [7.877, 0.499, 20.625], [6.669, 7.282, 20.083], [4.817, 7.72, 17.342], [-0.601, 8.621, 16.314], [0.474, 6.731, 14.307], [-0.611, 6.376, 18.827]]}, "run_times": ["melt and quench of 2 cells with the learned potential PET-MAD, 64 runs (162 atoms): 4,202 to 8,250 s each on 4 vCPUs (AMD EPYC).", "r²SCAN relaxation, 127 runs (162 atoms): 141 to 1,299 s each on 16 vCPUs (AMD EPYC, Intel Xeon).", "HSE06 single point, 4 runs (162 atoms): 503 to 770 s each on 16 vCPUs (AMD EPYC, Intel Xeon)."]}